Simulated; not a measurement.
{"formula": "CsRb2TlCl6", "space_group": "R-3", "property": "orbital make-up of the electronic states", "method": {"name": "r²SCAN+rVV10, with Löwdin's projections of the states", "program": "our DFT code", "known_error": "In our tests on 61 crystals, our DFT code and VASP agreed within 0.05 eV on a centre and 1 point on a share nine times in ten, but another choice of orbitals often changes a share by 10 to 60% of itself, and typically moves a centre by 0.1 eV, or by 0.3 for an early metal's d and 0.7 for a metal's p."}, "notes": ["Our DFT code projects the states on free atoms' orbitals, made orthogonal by Löwdin's method, and our own script averages over energy, so counts and shares are approximate.", "A shell's centre is the mean energy of the middle 80% of its filled states, over all its element's atoms, and its marks are the means around their 10% and 90% points. Its count includes its share of the bonds, so a formally empty shell has one too.", "Energies are from the valence-band top, and states are counted down to −17 eV. A shell may have gaps between its marks, so its centre is a mean and needn't be a level. Weight in a distant band can pull a mark far out, and the centre too.", "The shares of the highest filled and the lowest empty state are means over any states that are degenerate with them. Those within 0.3 eV can differ, since a flatter band nearby can outweigh that state.", "The rest of the states lies in shells that aren't named, such as most elements' outer s, or in no orbital, as between the atoms. Most metals' empty p shells aren't projected on, so their neighbours' counts and shares take in part of that weight.", "The empty d shell of Cs isn't projected on, so the other atoms' shares take in part of that weight.", "These states are calculated without spin–orbit coupling, which would split Cs 5p, Rb 4p and Tl 6p.", "The remaining notes are on the crystal's structure and ground state.", "The gap of a halide in r²SCAN+rVV10 is typically 25 to 35% too narrow, by our tests."], "structure": {"cell": {"a": 8.252, "c": 18.078}, "sites": [["Cs", "3a", 0, 0, 0], ["Rb", "6c", 0, 0, 0.2712], ["Tl", "3b", 0, 0, 0.5], ["Cl", "18f", 0.0236, 0.2687, 0.583]], "relaxed_in": "r²SCAN+rVV10", "starting_structure": "a calculated one from the Alexandria database"}, "values": {"filled_shells": {"Cs 5p": {"electrons_per_atom": 6.0, "centre_eV": -5.82, "lower_mark_eV": -5.9, "upper_mark_eV": -5.3}, "Rb 4p": {"electrons_per_atom": 6.0, "centre_eV": -8.38, "lower_mark_eV": -8.4, "upper_mark_eV": -8.3}, "Tl 6s": {"electrons_per_atom": 1.0, "centre_eV": -5.24, "lower_mark_eV": -12.5, "upper_mark_eV": -4.5}, "Tl 6p": {"electrons_per_atom": 1.3, "centre_eV": null, "lower_mark_eV": null, "upper_mark_eV": -1.8}, "Cl 3p": {"electrons_per_atom": 5.6, "centre_eV": -0.66, "lower_mark_eV": -2.2, "upper_mark_eV": -0.1}}, "shares_within_0.3_eV_of_the_valence_band_top_percent": {"Cl 3p": 97, "the rest": 3}, "shares_within_0.3_eV_of_the_conduction_band_bottom_percent": {"Cl 3p": 47, "Tl 6s": 44, "the rest": 9}, "shares_of_the_highest_filled_state_percent": {"Cl 3p": 98, "the rest": 2}, "shares_of_the_lowest_empty_state_percent": {"Cl 3p": 41, "Tl 6s": 40, "the rest": 19}}, "ground_state": {"method": "r²SCAN+rVV10", "program": "our DFT code", "energy_above_hull_meV_per_atom": 57, "magnetic_order": "none"}, "notes_on_the_results": {"notes": ["Part of Tl 6p lies far down, among the s bands, which pull its lower mark down to −13.1 eV, and can pull its centre too, which comes out at −6.27 eV, so neither is given as a value.", "The highest energy at which Cs 5p holds most of the states is −5.76 eV, and the next band begins 1.05 eV above that. The highest energy at which Rb 4p holds most of the states is −8.31 eV, and the next band begins 2.35 eV above that.", "The remaining notes are on the crystal's structure and ground state.", "The crystal's relaxation began in space group R3 with 10 atoms in the primitive cell, and ended within 0.03 Å of the higher symmetry of space group R-3."]}, "run_times": {"this_property": ["Our DFT code, r²SCAN+rVV10 single point with density of states (10 atoms, 4×4×4 k-mesh, 9×9×9 k-mesh for the density of states): 46 s on 16 vCPUs (Intel Xeon)."]}}